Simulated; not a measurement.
{"formula": "Ca2RhPd", "space_group": "P4/mmm", "property": "electric field gradients and quadrupole couplings", "method": {"name": "r²SCAN", "program": "our DFT code", "known_error": "In our tests on 74 crystals, 83 quadrupole couplings of various elements lay typically 10% from the measured ones, and within 25% four times in five, though small ones can be far off."}, "notes": ["The gradients are for atoms at rest. Vzz is the tensor's principal value of largest size. A coupling is the size of eQVzz/h, for the isotope's tabulated quadrupole moment Q (Stone, IAEA, INDC(NDS)-0833, 2021).", "The gradient at Pd is what is left of large parts that cancel. In our repeats of gradients over 0.3 × 10²¹ V/m² that passed our other checks, our DFT code's and VASP's sizes differed by over a quarter at 3 of 36 sites of Pd and 12 of 55 of Pt."], "caution": "Some of these results are doubtful; see the notes after them.", "values": {"sites": {"Ca": {"Vzz_1e21_V_per_m2": 0.8, "asymmetry": 0.19, "Vzz_axis": "at right angles to c", "isotope": "43Ca", "quadrupole_coupling_size_MHz": 0.793, "highest_NQR_line_MHz": 0.169}, "Rh": {"Vzz_1e21_V_per_m2": -0.9, "asymmetry": 0.0}, "Pd": {"Vzz_1e21_V_per_m2": 3.6, "asymmetry": 0.0, "isotope": "105Pd", "quadrupole_coupling_size_MHz": 57.5, "highest_NQR_line_MHz": 17.3}}}, "structure": {"cell": {"a": 4.845, "c": 3.474}, "sites": [["Ca", "2e", 0, 0.5, 0.5], ["Rh", "1a", 0, 0, 0], ["Pd", "1c", 0.5, 0.5, 0]], "relaxed_in": "r²SCAN", "starting_structure": "a calculated one from the Alexandria database"}, "ground_state": {"method": "r²SCAN", "program": "our DFT code", "energy_above_hull_meV_per_atom": 83, "magnetic_order": "none"}, "notes_on_the_results": {"notes": ["At Rh and Pd, a coarser mesh of k-points may change the gradient by up to a quarter, or by 0.04 × 10²¹ V/m² where it is small."]}, "run_times": {"this_property": ["Our DFT code, r²SCAN single point with electric field gradients (4 atoms, 12,138 k-points): 18 s on 16 vCPUs (Intel Xeon).", "Our DFT code, r²SCAN single point with electric field gradients (4 atoms, 4,608 k-points): 20 s on 4 vCPUs (Intel Xeon).", "Together these used 6.1 vCPU-minutes."]}}